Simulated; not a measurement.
{"formula": "AgCd2GaS4", "space_group": "Pmn2_1", "property": "relaxed structure and ground state", "method": {"name": "BEEF-vdW", "program": "VASP 6.6.1", "in_general": "The crystal is relaxed with density functional theory in VASP, a plane-wave PAW code, using BEEF-vdW, a nonlocal van der Waals functional that was trained on molecules, solids and surfaces, with spin. DFT starts from a learned potential's guess (PET-MAD or PET-OMat) where that lies near the starting structure, and from the starting structure too where the guess goes far. A few collinear magnetic orders are tried wherever a moment survives, and the relaxation keeps the starting symmetry unless such an order lowers it. All this is at 0 K, for perfectly ordered crystals, without zero-point energy, spin–orbit coupling or a Hubbard U. VASP gives the energies, forces and stresses, and our own optimiser moves the atoms and the cell, with the stress corrected for the finite cutoff."}, "values": {"volume_Å3_per_atom": 24.67, "density_g_per_cm3": 4.46, "formation_energy_eV_per_atom": -0.598, "band_gap_eV": 1.12, "least_direct_gap_eV": 1.12, "magnetic_order": "none"}, "structure": {"cell": {"a": 8.319, "b": 7.036, "c": 6.744}, "sites": [["Ag", "2a", 0, 0.1584, 0], ["Cd", "4b", 0.2472, 0.3242, 0.497], ["Ga", "2a", 0, 0.8215, 0.5006], ["S", "2a", 0, 0.1334, 0.613], ["S", "2a", 0, 0.8179, 0.157], ["S", "4b", 0.2315, 0.6744, 0.6143]], "relaxed_in": "BEEF-vdW", "starting_structure": "a measured one from the Crystallography Open Database", "before_relaxation": {"space_group": "Pmn2_1", "cell": {"a": 8.139, "b": 6.939, "c": 6.601}, "sites": [["Ag", "2a", 0, 0.161, 0], ["Cd", "4b", 0.2477, 0.3264, 0.4972], ["Ga", "2a", 0, 0.8257, 0.5002], ["S", "2a", 0, 0.1394, 0.6132], ["S", "2a", 0, 0.8222, 0.1461], ["S", "4b", 0.2357, 0.6725, 0.6132]]}}, "measured": ["Measured at an unlisted temperature: a = 8.139 Å, b = 6.939 Å and c = 6.601 Å (Pervukhina et al., Acta Crystallographica E, 2005; COD 2205826). The relaxed volume is 5.9% larger. In the measured cell, the relaxed fractional coordinates put every atom within 0.07 Å of its measured place."], "notes_on_the_results": {"notes": ["Relaxed AgCd₂GaS₄: space group Pmn2_1, 16 atoms in the primitive cell, 24.67 Å³ per atom, 4.46 g/cm³", "Neighbours: Ag has 4 S (2 at 2.62 and 2 at 2.64 Å) [AgS₄ tetrahedron, angles 107 to 116°]. Cd has 4 S (1 at 2.57, 1 at 2.58 and 2 at 2.59 Å) [CdS₄ tetrahedron]. Ga has 4 S at 2.32 Å [GaS₄ tetrahedron]. S1 has 1 Ga at 2.32 Å, 2 Cd at 2.58 Å and 1 Ag at 2.62 Å. S2 has 1 Ga at 2.32 Å, 2 Cd at 2.57 Å and 1 Ag at 2.62 Å. S3 has 1 Ga at 2.32 Å, 2 Cd at 2.59 Å and 1 Ag at 2.64 Å. The shortest Ag–Cd distance is 3.99 Å.", "Formation energy: −0.598 eV per atom, from fcc Ag (space group Fm-3m), hcp Cd (space group P6_3/mmc), α-Ga (space group Cmce) and orthorhombic S₈ (space group Fddd).", "Magnetism: no moments survive from a start with parallel spins.", "Band gap (BEEF-vdW): 1.12 eV, direct, at Γ."]}, "run_times": {"this_calculation": ["VASP, BEEF-vdW single point, 2 runs (16 atoms): 1.8 min (3×3×3 k-mesh, spin-polarised, light settings) and 2.0 min (54 k-points) on 32 vCPUs (AMD EPYC).", "The learned potential PET-OMat, finite-difference Hessian to precondition DFT's relaxation (16 atoms): 12 s on 4 vCPUs (AMD EPYC).", "VASP, BEEF-vdW relaxation (16 atoms, 3×3×3 k-mesh, 3 steps): 2.4 min on 32 vCPUs (AMD EPYC).", "VASP, BEEF-vdW single point with band energies (16 atoms, 36 k-points, bands at 93 k-points): 3.8 min on 32 vCPUs (AMD EPYC).", "Together these used 5.3 vCPU-hours."]}}